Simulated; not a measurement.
{"formula": "Y2ZrIn3", "space_group": "P4/mmm", "property": "altermagnetism and spin splitting", "method": {"name": "r²SCAN", "program": "dft", "known_error": "Its classing of a given order agreed with a second analysis for all 137 antiferromagnets in our tests, so it is as sure as the calculated order and structure."}, "notes": ["The remaining notes are on the crystal's structure and ground state.", "r²SCAN can give a metal moments that are too large, or that the real one lacks, and can choose the wrong order."], "caution": "The crystal's structure or ground state is in some doubt; see the notes after the results.", "structure": {"cell": {"a": 3.324, "c": 13.37}, "sites": [["Y", "2g", 0, 0, 0.3278], ["Zr", "1a", 0, 0, 0], ["In", "1d", 0.5, 0.5, 0.5], ["In", "2h", 0.5, 0.5, 0.1566]], "relaxed_in": "r²SCAN", "starting_structure": "a calculated one from the Alexandria database"}, "values": {"is_altermagnet": false, "largest_spin_moment_within_a_sphere_μB": 0.28}, "ground_state": {"method": "r²SCAN", "program": "dft", "energy_above_hull_meV_per_atom": 36, "magnetic_order": "antiferromagnetic", "kind_of_order_is_decided_in_this_method": false}, "notes_on_the_results": {"notes": ["In the calculated order, spins are parallel out to 3.32 Å, and opposed in all of the Y–Y pairs at 4.61 Å and in none at 4.70 Å. The real crystal's pattern can be another.", "It isn't an altermagnet, since an inversion takes one spin's atoms to the other's, which makes the two spins' bands the same at every k-point. None of the orders that were searched is one.", "The remaining notes are on the crystal's structure and ground state.", "The magnetic order is undecided, since the lowest states are too close to rank with confidence."]}}